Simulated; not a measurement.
{"material": "amorphous Hf₅₀Al₂₅La₂₅ oxynitride with 11% N", "nominal_atomic_percent": {"Al": 9.4, "Hf": 18.81, "La": 9.4, "N": 6.86, "O": 55.53}, "how_its_cells_were_made": "The learned potential PET-MAD-S 1.6 cooled 6 melts of about 101 atoms (starting temperature 4200 to 4500 K) at 92 to 99 K/ps, with its pressure corrected to DFT's, to 45% of their starting temperature, and then to 300 K in a few ps. VASP, in r²SCAN+rVV10 without spin, then relaxed each glass's atoms and volume at 0 K. Springs kept the hot anions from pairing. So fast a quench leaves more disorder than a real glass has, and the composition may really crystallise or unmix.", "cell": "Number 5 of 6. One cell's values scatter about the glass's.", "atoms_in_the_cell": {"Al": 9, "Hf": 19, "La": 10, "N": 7, "O": 56}, "structure": {"method": "A learned potential's quench, last relaxed in r²SCAN+rVV10 by our DFT code.", "cubic_cell_side_angstrom": 11.062, "positions_angstrom": {"Al": [[3.1, 6.65, 8.99], [4.12, 4.8, 3.29], [9.33, 4.63, 2.47], [3.23, 9.74, 8.96], [10.3, 9.21, 8.6], [1.59, 8.36, 6.63], [10.86, 3.5, 6.28], [7.03, 5.81, 2.96], [2.37, 2.09, 4.21]], "Hf": [[10.76, 8.31, 2.94], [5.62, 6.8, 5.89], [0.04, 2.95, 1.21], [8.05, 3.77, 5.62], [3.18, 7.82, 3.11], [9.49, 0.95, 4.11], [0.13, 5.82, 4.73], [5.49, 4.6, 8.35], [1.11, 0.76, 9.98], [6.75, 9.21, 9.02], [9.02, 10.77, 0.97], [7.26, 0.74, 6.52], [3.77, 1.85, 7.78], [1.21, 8.59, 0.05], [1.01, 0.13, 2.48], [4.77, 7.05, 0.38], [2.78, 5.15, 6.41], [1.35, 5.74, 1.73], [0.74, 3.95, 9.31]], "La": [[8.58, 8.79, 5.95], [6.64, 9.08, 2.98], [3.66, 3.51, 0.1], [8.52, 7.28, 0.2], [6.76, 2.12, 2.35], [4.06, 11.02, 1.12], [4.28, 10.68, 5.05], [8.39, 2.68, 9.7], [0.71, 0.28, 6.47], [8.62, 5.97, 8.02]], "N": [[9.73, 4.98, 6.17], [1.32, 6.99, 3.48], [6.67, 5.13, 6.59], [3.49, 6.03, 1.99], [0.04, 4.55, 2.86], [1.31, 4.3, 0.24], [2.83, 7.51, 10.62]], "O": [[5.75, 4.5, 2.79], [4.54, 8.3, 4.5], [9.92, 7.42, 4.49], [7.94, 9.58, 10.75], [1.76, 9.24, 2.14], [2.35, 10.23, 10.46], [5.0, 1.97, 0.92], [4.23, 6.3, 7.51], [6.95, 6.98, 4.36], [4.41, 5.48, 9.95], [7.19, 4.72, 9.4], [5.26, 0.88, 6.85], [1.28, 4.14, 5.5], [1.43, 6.7, 6.13], [6.48, 8.08, 7.17], [8.07, 4.3, 3.64], [7.53, 1.86, 4.69], [10.77, 2.24, 10.35], [7.84, 2.56, 7.3], [9.03, 8.83, 1.93], [0.08, 7.22, 1.15], [9.99, 4.7, 9.32], [10.29, 1.26, 2.13], [1.98, 5.32, 8.43], [5.46, 0.01, 2.9], [9.29, 11.05, 5.87], [2.63, 8.31, 8.09], [10.69, 10.17, 3.69], [9.84, 2.56, 5.26], [2.87, 0.58, 3.23], [10.91, 8.14, 9.8], [4.9, 9.93, 9.37], [2.82, 1.57, 5.85], [8.66, 6.17, 2.16], [5.08, 2.77, 9.11], [6.31, 7.52, 10.14], [2.36, 2.37, 9.44], [3.97, 3.69, 7.03], [7.92, 1.23, 0.34], [4.44, 8.7, 1.66], [11.02, 8.97, 6.99], [7.61, 10.81, 8.16], [3.1, 3.39, 3.31], [8.75, 8.39, 8.36], [10.83, 10.88, 8.82], [6.38, 6.92, 1.67], [4.01, 5.68, 4.86], [2.18, 9.62, 5.58], [9.17, 3.59, 1.08], [6.79, 10.14, 5.26], [1.68, 1.43, 0.95], [0.71, 1.4, 4.15], [0.37, 2.65, 7.68], [11.06, 10.45, 0.55], [2.55, 0.14, 8.17], [8.16, 0.07, 2.78]]}}, "density": {"method": "The volume that VASP's r²SCAN+rVV10 gave after the learned potential's quench.", "known_error": "It was 4% from the measured density (root mean square) in 45 oxide glasses and dense films.", "g_per_cm3": 7.38}, "thermal_conductivity": {"method": "Calculated by the harmonic theory of Allen and Feldman, in r²SCAN+rVV10 without spin, by our plane-wave PAW DFT code. That relaxed the cell's atoms again at its volume, to 0.003 eV/Å, and found its force constants by perturbation theory, at 500 eV and Γ. They were interpolated to 4×4×4 wavevectors, with the long-ranged forces of the Born charges. A mode's diffusivity sums its couplings to the others by the heat flux, and we gave that sum's delta function a Gaussian's standard deviation of 1.1 meV, which is four spacings of the lower half of the modes. The modes have Bose–Einstein statistics, and the structure is frozen at every temperature. Anharmonicity, the long free paths of sound waves, any electrons' heat and a film's interfaces are left out.", "known_error": "It usually reads low, and it failed its check on films. For about 55 bulk oxide glasses at room temperature, it gave a median 0.8 of the measured value, and 0.65 to 1.1 for eight in ten. About a quarter of those were measured as diffusivities, which we multiplied by our own heat capacities. For 19 oxide and nitride films the median was 0.8 too, but that range was 0.5 to 1.6, and it predicted the changes between one laboratory's films no better than assuming none. In–Zn and In–Ga–Zn oxides read 0.45 to 0.75, and no oxide of Hf or Zr could be checked. Other temperatures are nearly unchecked, and the cold values can be much lower still, as Si₃N₄'s was at 100 K.", "at_300_k_w_per_m_k": 0.782, "along_x_y_and_z_at_300_k_w_per_m_k": [0.784, 0.82, 0.743], "by_temperature_w_per_m_k": {"100 K": 0.395, "150 K": 0.54, "200 K": 0.649, "250 K": 0.727, "300 K": 0.782, "400 K": 0.852, "500 K": 0.89, "600 K": 0.914}}, "dielectric_response": {"method": "Perturbation theory in r²SCAN+rVV10 by our DFT code, on a shifted 2×2×2 mesh, with the ions' part from the harmonic modes at Γ. One soft mode can dominate that part in a cell.", "known_error": "These weren't themselves checked against measurements. In 356 oxide cells both constants were a median 2% above those of a method in VASP, whose static constant erred by about 25% against measured oxides. That one was 1.6 to 1.8 times too high for five of nine films with much La or Zr, and only 0.4 to 0.6 of the four highest measured constants, those of Nb₂O₅, SrTa₂O₆, LaLuO₃ and a bismuth borate.", "electronic_dielectric_constant": 4.29, "static_dielectric_constant": 18.7, "mean_born_charges_e": {"Al": 2.81, "Hf": 4.78, "La": 4.17, "N": -3.05, "O": -2.44}}, "run_times": ["r²SCAN+rVV10 relaxation, perturbation theory with a field and Allen–Feldman sums in our DFT code (101 atoms): 839 s on 16 vCPUs (AMD EPYC)."]}